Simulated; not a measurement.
{"formula": "TiNb2O6", "space_group": "C2", "property": "band gap", "method": {"name": "HSE06, without phonons or spin–orbit coupling", "program": "dft", "known_error": "In our tests HSE06 left no gap in two magnets that are measured to have one of about 1 eV or more."}, "notes": ["The calculation keeps the crystal's symmetry, so it could miss a gap that needs orbitals or charges to order, or atoms to pair.", "Spin–orbit coupling, which is left out, can open a gap in a partly filled 4d or 5d shell.", "An atomic sphere holds only a third to three quarters of a 4d or 5d ion's spin.", "The remaining notes are on the crystal's structure and ground state.", "r²SCAN+U can choose the wrong magnetic order, or give one to a crystal that really has none.", "A U can give moments to a compound with one d electron that really has none, as it does the metal SrVO₃, and VO₂, whose ions really pair.", "With a U, an order of the d orbitals can distort a crystal far more than it really does."], "caution": "Some of these results are doubtful; see the notes after them.", "values": {"band_gap_eV": 0.0, "sizes_of_the_largest_moments_within_atomic_spheres_μB": {"Ti": 0.66, "Nb": 0.29}}, "structure": {"cell": {"a": 15.148, "b": 8.65, "c": 4.65, "beta": 91.42}, "sites": [["Ti", "2a", 0, 0, 0], ["Ti", "4c", 0.1677, 0.4769, 0.5112], ["Nb", "2a", 0, 0.3621, 0], ["Nb", "2b", 0, 0.6944, 0.5], ["Nb", "4c", 0.1543, 0.1553, 0.5047], ["Nb", "4c", 0.1793, 0.811, 0.9998], ["O", "4c", 0.0549, 0.5024, 0.2733], ["O", "4c", 0.0555, 0.1724, 0.2407], ["O", "4c", 0.0584, 0.8256, 0.2389], ["O", "4c", 0.1023, 0.3186, 0.7579], ["O", "4c", 0.1103, 0.6614, 0.7406], ["O", "4c", 0.1125, 0.9843, 0.7862], ["O", "4c", 0.22, 0.9798, 0.2731], ["O", "4c", 0.2214, 0.3136, 0.2446], ["O", "4c", 0.2239, 0.6528, 0.265]], "relaxed_in": "r²SCAN+U (U = 1.4 eV on Ti)", "starting_structure": "a calculated one from the Alexandria database"}, "ground_state": {"method": "r²SCAN+U", "program": "dft", "energy_above_hull_meV_per_atom": 45, "band_gap_eV": 0.0, "magnetic_order": "antiferromagnetic"}, "notes_on_the_results": {"notes": ["Those differ slightly, which adds to the error of any difference between the runs, and can by itself fail a check.", "The remaining notes are on the crystal's structure and ground state.", "The crystal's relaxation began in space group P321 with 27 atoms in the primitive cell, and didn't keep that symmetry.", "The crystal comes out as a metal with its U, which suits insulators: a U favours moments, and an order of charges or orbitals that would open a gap can be missed."]}, "run_times": {"this_property": ["HSE06 single point with band energies, 2 runs (54 atoms, 20 k-points, bands at 9 k-points, spin-polarised): 3.0 to 6.3 min each on 32 vCPUs (AMD EPYC).", "PBEsol+U single point (54 atoms, 6 k-points, spin-polarised): 3.4 min on 4 vCPUs (AMD EPYC).", "PBEsol+U single point (54 atoms, 6 k-points, spin-polarised): 4.0 min on 16 vCPUs (AMD EPYC).", "PBEsol+U search for the lowest filling of the orbitals (54 atoms, 6 k-points, spin-polarised, light settings): 21 min on 16 vCPUs (AMD EPYC).", "PBEsol+U single point (54 atoms, 6 k-points, spin-polarised): 20 s on 4 vCPUs (AMD EPYC).", "Together these used 12 vCPU-hours."]}}